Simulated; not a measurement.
{"formula": "La2YInO", "space_group": "P4/mmm", "property": "electric field gradients and quadrupole couplings", "method": {"name": "r²SCAN+rVV10", "program": "dft", "known_error": "In our tests on 74 crystals, 83 quadrupole couplings of various elements lay typically 10% from the measured ones, and within 25% four times in five, though small ones can be far off."}, "notes": ["The gradients are for atoms at rest. Vzz is the tensor's principal value of largest size. A coupling is the size of eQVzz/h, for the isotope's tabulated quadrupole moment Q (Stone, IAEA, INDC(NDS)-0833, 2021).", "Spin–orbit coupling is left out, which can move the gradients at and beside In. In our tests it moved some heavy elements' by next to nothing, and Bi's in Bi₂Se₃ by over half."], "caution": "Some of these results are doubtful; see the notes after them.", "values": {"sites": {"La": {"Vzz_1e21_V_per_m2": -6.18, "asymmetry": 0.25, "isotope": "139La", "quadrupole_coupling_size_MHz": 30.8, "highest_NQR_line_MHz": 6.55}, "Y": {"Vzz_1e21_V_per_m2": -8.74, "asymmetry": 0.0}, "In": {"Vzz_1e21_V_per_m2": -4.29, "asymmetry": 0.0, "Vzz_axis": "along c", "isotope": "115In", "quadrupole_coupling_size_MHz": 80.0, "highest_NQR_line_MHz": 13.3}, "O": {"Vzz_1e21_V_per_m2": 0.67, "asymmetry": 0.0, "isotope": "17O", "quadrupole_coupling_size_MHz": 0.412, "highest_NQR_line_MHz": 0.124}}}, "structure": {"cell": {"a": 5.081, "c": 4.764}, "sites": [["La", "2e", 0, 0.5, 0.5], ["Y", "1a", 0, 0, 0], ["In", "1c", 0.5, 0.5, 0], ["O", "1b", 0, 0, 0.5]], "relaxed_in": "r²SCAN+rVV10", "starting_structure": "a calculated one from the Alexandria database"}, "ground_state": {"method": "r²SCAN+rVV10", "program": "dft", "energy_above_hull_meV_per_atom": 28, "magnetic_order": "none"}, "notes_on_the_results": {"notes": ["By Löwdin's projections, In's p orbital along the axis of Vzz holds 0.81 electrons, and the two across it 0.82 each on average. These counts move charge from anions to cations, so they compare only between sites with like neighbours, and to about 0.03 electron. In our tests an imbalance of under 0.2 electron followed the gradient poorly.", "At La, Y and O, a coarser mesh of k-points may change the gradient by up to a quarter, or by 0.04 × 10²¹ V/m² where it is small."]}, "run_times": {"this_property": ["r²SCAN+rVV10 single point with electric field gradients (5 atoms, 3,168 k-points): 10 s on 16 vCPUs (AMD EPYC).", "r²SCAN+rVV10 single point with electric field gradients (5 atoms, 1,458 k-points): 18 s on 4 vCPUs (AMD EPYC).", "r²SCAN+rVV10 single point (5 atoms, 686 k-points): 9 s on 4 vCPUs (AMD EPYC).", "Together these used 4.5 vCPU-minutes."]}}